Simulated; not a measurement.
{"property": "adsorption energy beyond DFT", "adsorbate": "H2S", "adsorbate_name": "hydrogen sulfide", "adsorbate_formula": "H2S", "surface": "bare hexagonal La₂O₃(0001)", "series": ["Adsorption of the hydrides of Si, P, S and Cl on bare hexagonal La₂O₃(0001), changing the element", "Adsorption of H2S on bare oxides, changing the oxide", "Adsorption of H2S on hexagonal La₂O₃(0001), changing how the surface is ended"], "definition": "The energy of the slab with one adsorbate, less those of the relaxed clean slab and the free adsorbate, so that a negative one means binding. It has no zero-point, thermal or spin–orbit term.", "slab": "The slab was cut from the bulk crystal, with 2 layers of five planes, of which the lowest is held. Its back is bare and relaxed. Its cell has 54 O and 36 La, and one adsorbate on one side, which is 0.83 per nm².", "structures": "A value beyond DFT is from single points on r²SCAN+rVV10's lattice and structures, and not at its own minimum. The structure with the adsorbate is the lowest found in which it stays whole, from poses that learned potentials proposed. Its S is bonded to 1 La of the surface. It donates 2 hydrogen bonds.", "methods": {"RPA": "Exact exchange and the RPA's correlation on PBEsol's orbitals, with PAW, cutoffs of 570 eV for the orbitals and 200 eV for the response, and the DFT code's own corrections for that cutoff and for the mesh. It takes the whole slab, without spin, in a cell 24 Å high, with the Γ point, and the free adsorbate in a box. rSE adds renormalised single excitations.", "the functionals": "Plane-wave PAW DFT, with a dipole correction and Gaussian smearing of 0.01 eV, extrapolated to none. r²SCAN+rVV10 relaxed the slabs at a cutoff of 570 eV with the Γ point. rev-vdW-DF2, RPBE-D3, HSE06-D3 and ωB97M-V are self-consistent single points on those structures, at 510 eV (570 for ωB97M-V). D3 is the dftd3 library's, with zero damping for RPBE and Becke–Johnson damping for HSE06. The free adsorbate is in a box, at Γ. The DFT code's cutoffs are the middle of a smooth edge, and its single points have its search for lower electronic states. The slab's runs have no spin, and that with the adsorbate was tested for a magnetic state."}, "known_errors": {"beyond DFT": "This sort of face and adsorbate is unchecked against measurements. Against 13 measured energies of small molecules on bare TiO₂, RPA+rSE erred by 0.23 eV (29%) on average, nearly all by binding too strongly, which missed our marks; RPA erred by 0.06 eV (8%) on average, which met our marks; r²SCAN+rVV10 erred by 0.14 eV (18%) in the same cases. rSE can overshoot in bonds to a metal with an empty d shell. In 76 adsorptions on covalent faces, mostly weak ones (with a median of 0.4 eV), correcting a cluster to CCSD(T) moved RPA+rSE by 0.03 eV (6%) on average, and the RPA alone lay 0.09 eV (17%) from the result. In tests of convergence alone, a finer mesh or a higher response cutoff moved the RPA by 0.01 eV (1%) on average.", "the functionals": "Against 25 measured energies of small molecules on bare MgO, TiO₂ and ZnO, r²SCAN+rVV10 passed our check. It missed them by 0.12 eV on average (20% of their mean), always binding too strongly, and changes between like cases by 0.08 eV (23%). The other methods' errors in the energies were 9% in rev-vdW-DF2, 17% in RPBE-D3, 24% in HSE06-D3 and 19% in ωB97M-V. None of those adsorbates had S, so this case counts as unchecked. In 76 adsorptions of molecules on silicon and, less often, its oxide and nitride, mostly weak ones, the mean differences from our values corrected to CCSD(T) were 8% (0.05 eV) for r²SCAN+rVV10, 10% for rev-vdW-DF2, 12% for ωB97M-V, 15% for RPBE-D3 and 17% for HSE06-D3. In 70 random cases, two searches that were at least as thorough as this one differed by over 0.05 eV in five (by up to 1.2 eV, or about 50%), and in a sixth only one of them found a minimum with the molecule whole. So a lower structure is missed in a few per cent or more. In 25 cases, 1.3 to 2 times the area moved the energy by 0.02 eV on average (1%), and 0.19 at most. In 27 cases on nine crystalline faces, a slab half as thick again moved it by 0.01 eV on average (1%) and 0.08 at most, but on rutile TiO₂(110) the thickness moved it by up to 0.3 eV (12%)."}, "notes": ["In r²SCAN+rVV10 the search also met a lower product of a reaction, so the whole adsorbate is at best metastable."], "adsorption_energy_eV": {"RPA+rSE": -0.39, "RPA": -0.3, "r²SCAN+rVV10": -0.45, "rev-vdW-DF2": -0.37, "RPBE-D3": -0.36, "HSE06-D3": -0.54, "ωB97M-V": -0.38}, "agreement": "All the methods agree on the sign.", "parts_of_RPA+rSE_eV": {"without_correlation": 0.31, "RPA_correlation": -0.61, "single_excitations": -0.09}, "structure": {"about": "In Å, from the slab's nearest atom, with z along the outward normal.", "cell_ang": [[11.786, 0.0, 0.0], [-5.893, 10.207, 0.0], [0.0, 0.0, 27.0]], "adsorbate": ["S 0.49 1.99 2.63", "H 1.42 2.59 1.83", "H 0.43 0.89 1.82"], "nearest_atoms_of_the_slab": ["O 0.00 0.00 0.00", "O 1.98 3.42 0.00", "La -0.03 2.30 -0.62", "La 1.96 -1.12 -0.65", "La 3.92 2.29 -0.65", "La -1.97 -1.11 -0.64", "O -2.00 3.44 -0.12", "La 1.96 5.69 -0.64", "O 3.92 0.02 -0.06", "O 1.94 1.16 -2.14"]}, "run_times": ["the RPA on PBEsol's orbitals, in the DFT code (93 atoms): 64 s on one H100.", "the RPA on PBEsol's orbitals, in the DFT code, 2 runs (3 to 90 atoms): 19 to 57 s each on one H200."]}